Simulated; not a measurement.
{"formula": "TmCd", "space_group": "Pm-3m", "property": "the elastic constants, and the bulk, shear and Young's moduli", "method": {"name": "small strains, starting from the crystal as relaxed in rVV10", "program": "VASP 6.6.1", "run_in": "rVV10", "as_run": ["VASP strained the relaxed crystal, in rVV10."], "in_general": "The cell is strained slightly along each independent direction, its atoms are relaxed, and the elastic constants are read from the stresses, in the ground state's own method and magnetic order. The moduli are Hill's means for a dense polycrystal at 0 K. They say how a perfect crystal gives at first, and nothing of when it yields or breaks. Our DFT code, VASP or ABINIT gives the forces and stresses, and our own scripts fit the constants to them. Outside our DFT code they also relax the atoms, and they correct VASP's stress for its cutoff.", "caveats": ["Our PAW files hold the 4f electrons of Tm in the core, as those of a trivalent ion, so its 4f moments and levels are left out unless a method treats that shell by name."]}, "notes": ["VASP strained the relaxed crystal, in rVV10."], "caution": "Some of these results are doubtful; see the notes after them.", "structure": {"cell": {"a": 3.708}, "sites": [["Tm", "1a", 0, 0, 0], ["Cd", "1b", 0.5, 0.5, 0.5]], "relaxed_in": "rVV10", "starting_structure": "a measured one from the Crystallography Open Database"}, "values": {"bulk_modulus_in_GPa": 62, "shear_modulus_in_GPa": 27, "Young's_modulus_in_GPa": 71}, "notes_on_the_results": {"notes": ["Elastic constants in GPa (atoms relaxed under strains of about 2%): C₁₁ = 79.2, C₁₂ = 53.8, C₄₄ = 44.4.", "A polycrystal, by Hill's mean: bulk modulus 62.3 GPa, shear modulus 27.0 GPa, Young's modulus 70.8 GPa, Poisson's ratio 0.31. The crystal is so anisotropic that the mean is only a rough guide, since Reuss's and Voigt's bounds put the shear modulus between 22.2 and 31.7 GPa."]}, "run_times": {"this_calculation": ["The learned potential PET-OMat, finite-difference Hessian to precondition DFT's relaxation, 2 runs (2 atoms): 1 s each on 4 vCPUs (Intel Xeon).", "VASP, rVV10 relaxation in a fixed cell for the elastic constants, 2 runs (2 atoms, 22×22×22 k-mesh, 1 step): 2.1 to 2.2 min each on 16 vCPUs (Intel Xeon).", "Together these used 71 vCPU-minutes."]}}